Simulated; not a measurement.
{"formula": "Sr3AlAs3", "space_group": "Cmce", "property": "point defect", "of": {"defect": "La on Sr's site", "site": ["Sr", "16g", 0.1769, 0.1877, 0.8687]}, "method": {"name": "r²SCAN+rVV10 supercell at one k-point, searched from several starting structures in PBEsol, corrected for its size, and set against HSE06's band edges", "program": "VASP 6.6.1, with our DFT code for the band edges and the permittivity, and pydefect 0.10.1 for the correction"}, "notes": ["Charges from +1 to −3 were calculated, in a supercell of 56 atoms whose images lie 10.1 Å apart. There, at one mean-value k-point, away from Γ, VASP relaxed 19 defect structures with PBEsol, and then, with r²SCAN+rVV10, the best at each charge that the defect held. A relaxation stops, often at its first step in the second functional, once it is predicted to gain under 4 meV more in the first or 8 meV in the second, and that gain is counted. One that runs out of steps may have up to 50 meV left. The size correction (after Kumagai and Oba) uses a static permittivity of 14.7 to 16.5 by axis. Of two sites it is on the one that is lowest at a charge of +1, by 0.07 eV in PBEsol. Its other charges were started only there, and on another site its levels may differ.", "Where La has a partly filled d or f shell, its levels are less sure, since r²SCAN misplaces such a shell.", "Only the nearest neighbours are listed, so longer bonds may be left out.", "The remaining notes are on the crystal's structure and ground state.", "The gap in r²SCAN+rVV10 is typically 20 to 30% too narrow, by our tests."], "caution": "Some of these results are doubtful; see the notes after them.", "values": {"host_band_gap_eV": 1.58, "stable_charges": [1, 0], "further_charges_may_be_stable": true, "transition_levels": [{"charges": "+1/0", "above_valence_band_eV": null, "below_conduction_band_eV": null}], "formation_energy_with_fermi_level_at_valence_band_top_eV": {"+1": -0.55, "0": null, "-1": 2.85}, "formation_energy_with_fermi_level_in_mid_gap_eV": 0.24, "growth_for_these_energies": {"favours_the_defect": "most", "chemical_potentials_from_elements_at_0_K_eV": {"La": -1.99, "Sr": -1.3}, "in_equilibrium_with": ["elemental Al", "solid LaAs from the Materials Project"]}, "unpaired_electrons": {"+1": 0, "0": 1}}, "structure": {"cell": {"a": 19.129, "b": 6.564, "c": 12.688}, "sites": [["Sr", "8f", 0, 0.174, 0.1512], ["Sr", "16g", 0.1769, 0.1877, 0.8687], ["Al", "8d", 0.4153, 0, 0], ["As", "8f", 0, 0.2096, 0.3976], ["As", "16g", 0.1586, 0.2042, 0.6201]], "relaxed_in": "r²SCAN+rVV10", "starting_structure": "a measured one from the Crystallography Open Database"}, "ground_state": {"method": "r²SCAN+rVV10", "program": "our DFT code", "energy_above_hull_meV_per_atom": 0, "magnetic_order": "none"}, "notes_on_the_results": {"notes": ["Aligned by the mean electrostatic potential, HSE06's valence-band top lies 0.23 eV below r²SCAN+rVV10's, and its conduction-band bottom 0.10 eV above r²SCAN+rVV10's, whose gap is 1.26 eV with the supercell's settings. Unless it is said below, a deep level stays put while those edges move, so its depth changes by that edge's shift.", "It isn't known whether the defect can turn negative.", "At a charge of +1, it has 6 As at 3.06 to 3.49 Å and 1 Al at 3.19 Å, where Sr had 6 As at 3.15 to 3.47 Å and 1 Al at 3.18 Å. At a charge of 0 the defect has the localised electron. 41% of its orbital is on one La. The La's 6 bonds to As, of 3.06 to 3.49 Å, change by between −0.03 and +0.11 Å.", "These further numbers aren't settled. The distortion that traps the electron costs 0.24 eV, so that its light would peak at 1.22 eV.", "At a charge of 0 the electron settles on La, whose empty 4f levels r²SCAN puts too low, so that charge's energy and levels aren't settled.", "These numbers aren't settled, and are only for information. With the Fermi level at the valence-band top, the formation energy came out at 0.91 eV at a charge of 0. A localised carrier's energy is from an orbital of the distorted cell without it, and moves with its band edge from r²SCAN to HSE06. Counted from the valence-band top, the runs put the level (+1/0) at 1.46 eV.", "With the Fermi level at the valence-band top, the formation energy is 5.12 eV at a charge of −2 and 7.48 eV at −3. By these runs those charges are never stable, and in a larger cell the defect may not keep them.", "With the Fermi level less than 0.55 eV above the valence-band top its energy is below zero, so it would form until it had pushed the Fermi level back.", "The remaining notes are on the crystal's structure and ground state.", "Learned potentials relaxed some other structures of this formula and put them higher, and DFT didn't calculate them, so one may still be lower."], "on_the_method": {"known_error": "Twenty donors' levels were 0.15 eV from measured ones on average, but the seven deeper than 0.1 eV were 0.4 off and the worst 1.4; formation energies were 0.5 eV off for Schottky and Frenkel pairs, nearly all in halides, and a like calculation of neutral oxygen vacancies was 0.8 eV off."}}, "run_times": {"this_property": ["Our DFT code, r²SCAN single point (28 atoms, 12 k-points): 18 s on 4 vCPUs (AMD EPYC).", "Our DFT code, r²SCAN single point (28 atoms, 48 k-points): 16 s on 16 vCPUs (AMD EPYC).", "Our DFT code, r²SCAN single point with band energies (28 atoms, 12 k-points, bands at 31 k-points): 17 s on 16 vCPUs (AMD EPYC).", "Our DFT code, r²SCAN single point with band energies (28 atoms, 12 k-points, bands at 4 k-points): 22 s on 4 vCPUs (AMD EPYC).", "Our DFT code, HSE06 single point (28 atoms, 12 k-points): 2.5 min on 32 vCPUs (AMD EPYC).", "Our DFT code, r²SCAN single point with band energies (28 atoms, 45 k-points, bands at 4 k-points): 46 s on 4 vCPUs (Intel Xeon 6975P-C).", "Our DFT code, r²SCAN DFPT Γ-point phonons, permittivity and Born charges with their ground state (28 atoms, 45 k-points, further k-points of its own for the field's response): 18 min on 16 vCPUs (AMD EPYC).", "pydefect, finite-size charge corrections, 27 runs: 2 to 3 s each on 4 vCPUs (AMD EPYC), summing to 66 s.", "Its runs, timed or not, include those on the perfect crystal, and any on an element, but not those behind its hull of competing phases."]}}